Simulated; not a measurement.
{"title": "A matched pair for the selective deposition of Ru: Ru(EtCp)₂, with BuSH as the inhibitor, on TiC(100) and on SiOCH", "precursor": "Ru(EtCp)₂ [bis(ethylcyclopentadienyl)ruthenium]", "inhibitor": "BuSH [butanethiol]", "series": ["Selective deposition: Ru(EtCp)₂ [bis(ethylcyclopentadienyl)ruthenium], after BuSH [butanethiol], on two surfaces. The first is each member in turn, and the second is methylated amorphous SiO₂ (a model of SiOCH), with 2.8 Si–CH₃ and 1.4 OH per nm²"], "method": "Plane-wave PAW DFT, on periodic slabs. Learned potentials quenched any glass and proposed the poses and paths, and r²SCAN+rVV10 refined the lowest, so it gives the structures, bond lengths and charges. The other functionals' energies are single points on those structures, with hybrids only where the slab has a gap. A lower pose or path may exist, and only a few sorts of first reaction were searched. On a layer those were up to three sorts at what is left of the surface, and one attack on the inhibitor.", "known_errors": "Such calculations failed our test of whether they predict a measured selectivity. A kinetic rule, which we fixed beforehand, turned their energies into a call of growth on one surface, on the other, or with no selectivity. It was right for 22 of 50 published cases (44%), where always saying “no selectivity” is right for 25. Of the 25 selective cases it got 6 and had 3 backwards, and it called 9 of the other 25 selective. Where all the functionals agreed it was right for 19 of 38. On 24 further cases it got 11, as does that same guess. This tests the slabs, the energies and that rule together, and says nothing of any one energy's accuracy. The simpler comparisons of rates that are given here weren't tested themselves, and neither they nor the methods' agreement should be read as a forecast of whether or where a film grows. Each surface is one small, ideal patch, which is taken to stay as it is. A rate is that of the most reactive site that was found, however scarce, so a face with few such sites can seem as reactive as one with many. Steps, grain boundaries, dirt, later reactions, the precursor's decomposition in the gas and the growth of nuclei are left out, so a ratio of first steps' rates isn't a film's selectivity. This method's transition states missed our check against measurements: r²SCAN+rVV10 put 18 of 19, mostly of small molecules on silicon and metals, lower against the gas than experiments do, and was off by 0.38 eV on average (76% of their mean size, or 3.7 decades in a rate at 250 °C), and rev-vdW-DF2 by 0.30 eV (59%). A second check judged r²SCAN+rVV10's mean errors by pass marks that we fixed beforehand. Its measurements are mostly of small molecules, and its desorptions mostly of weakly bound ones, near 200 K. The 55 free-energy barriers to desorption from metals were 22% off, mostly too high, which passes, but is no better than guessing one value for all (rev-vdW-DF2 was 30% off, mostly too low, and misses). Without Au and Ag r²SCAN+rVV10's error is 32%, which would miss. The 31 on bare oxides and graphite were 18% off, which passes (rev-vdW-DF2 was 29% off, and misses). The 20 prefactors of desorption were 1.5 decades off, mostly too high, which only just passes, but is no better than guessing one value for all. The 16 free-energy barriers to a first reaction on metals were 26% off, mostly too low, which misses (rev-vdW-DF2 was 26% off, mostly too low, and misses). The 14 free-energy barriers to a layer's decomposition on metals were 51% off, mostly too high, which misses, and is no better than guessing one value for all (rev-vdW-DF2 was 50% off, and misses). The worst was four times too high, in a perfect layer that left its fragments no free site, and 3 more layers gave no value. The 10 chances that a precursor reacts at a collision were 4.2 decades off, too high in 8, which misses, and is no better than guessing one value for all (rev-vdW-DF2 was 4.0 decades off, too high in 8, and misses). About half of those references are our estimates from the dose that saturates a face, whereas the calculation is for its best site. The 12 chances that H₂ or CH₄ reacts at a collision with a metal were 1.6 decades off, too high in 12, which passes (rev-vdW-DF2 was 1.0 decades off, too high in 10, and passes). The 43 full layers' densities were 27% off, which misses. On metals the outcome was right for 42 of 43 molecules that react on heating, and 18 of 27 that leave whole, which misses. Another 5 of its slowest cases hadn't ended. No rate was checked for a precursor of Mo, Ru or Hf, on a native oxide, or for any precursor on a layer. The SiOCH slab may not be in its lowest form. ", "definitions": "Energies are electronic ones, in eV, with no zero-point term. A binding energy, a top and a reaction energy count from the surface and the molecule apart, and are negative where they lie lower. A reaction's top is its highest saddle, or what stands in for one, and its products may lie higher still. Its barrier is that top above the whole molecule's bound state, as it's given. No barrier was searched between that state and the gas or a path's start, so the desorption barrier is taken as the binding's size. A reaction's values are those of the site where its path was followed, and its product may lie lower at another. A table of the fastest reaction's rates takes each method's own fastest at each temperature. But on a layer each reaction's way in from the gas was followed too, and gives the top where it's the harder step. A layer's loss counts from the intact layer, with any co-reactant apart. It's that of one of the better-held molecules, so a weaker one may go sooner, and the last ones later. A method that has no value for it is given r²SCAN+rVV10's in the fates. Those and the uptakes are a freshly dosed layer's, before any co-reactant. A star marks what is bound to the surface, and ·H a molecule or ligand that has taken up a hydrogen.", "rates": {"about": "Rates are by transition-state theory, from each named method's energies on r²SCAN+rVV10's structures, with a value for each temperature. The spread is the range of the methods' logarithms. rev-vdW-DF2 and optB88-vdW are close kin, so their agreement shows little. Gases are ideal, with their translation, rigid rotation, symmetry number and spin. Calculated vibrations are r²SCAN+rVV10's harmonic ones, of the whole molecule and of the surface's light atoms that it engages. A small imaginary one counts as real, and any under 50 cm⁻¹ is raised to that. Estimated vibrations come from a rule of ours, which turns a gas's rigid motions into soft vibrations and is fitted to calculated ones, so their prefactors are only typical ones. On 919 calculated states, most of them outside that fit, it misses the free energy's thermal part by 12% on average (about 13-fold in a rate at 280 °C), and by far more with bulky ligands, so it's shifted to match a like calculated state where there is one. For a bulky precursor that is bonded or reacting on an insulator's layer, that shift instead comes from fits of ours to how tightly its structure is held, made on about 4,000 calculated states. With each face left out in turn, they miss those states' thermal part by 5% on average (about threefold in a rate at 250 °C). They're less sure in the most crowded states, and at a top that is no saddle. On a conductor's layer the same fits are used, and are less sure, since they were made on insulators. They're corrected there by half of their mean miss on the clean face, for that precursor or else for others. Every site is taken to cover 0.2 nm², to match the calculated one, to ignore its neighbours and to trap each molecule that strikes it while it's empty. Desorption follows from that by detailed balance. “At once” marks a constant over kT/h, about 10¹³ s⁻¹, where this theory fails and no spread is given. A reaction's rate is how fast an unreacted site is converted for good, if that were its only reaction. A product can fall back until its by-product leaves, or until a further step uses it up, which is assumed to take a second. Only the time that a site spends unreacted is counted, so a rate can exceed that step's. A layer's group that leaves as a molecule counts as lost only once it's in the gas. The rate includes the wait for a molecule, so it can't exceed the collisions, and methods that all reach that limit may still differ on the barrier. Tunnelling, other conformers and a weakly bound molecule's free gliding are left out, so the spread isn't the whole error. These are single steps on an ideal face, and not rates of growth.", "celsius": [150, 250, 350], "pressures_Pa": {"precursor": 10, "inhibitor": 100}}, "surfaces": {"TiC(100)": {"is": "bare TiC(100)", "work_function_eV": {"r²SCAN+rVV10": 4.5}}, "SiOCH": {"is": "methylated amorphous SiO₂ (a model of SiOCH), with 2.8 Si–CH₃ and 1.4 OH per nm²", "note": "This is one patch of 1.5 nm² of one glass, whose sites differ from each other and from other patches'. It has strained small rings, and hollows about 5 Å deep. Its methyls are all on top, where a real low-k film also has them inside, and often pores.", "slab's_band_edges_from_the_vacuum_eV": {"r²SCAN+rVV10": {"highest_filled": -7.73, "lowest_empty": -1.43}, "HSE06-D3(BJ)": {"highest_filled": -8.57, "lowest_empty": -1.24}}}}, "precursor_on_the_clean_surfaces": {"TiC(100)": {"cell": "1.21 nm², 104 atoms before the gas, 3×3 k-points and 510 eV", "whole_molecule": {"held_by": "no bond or hydrogen bond, going by distances", "shortest_distances_Å": {"its C to the face's Ti": 2.84}, "bader_charge_of_the_bound_molecule_e": -0.07, "binding_energy_eV": {"r²SCAN+rVV10": -0.99, "rev-vdW-DF2": -0.85, "optB88-vdW": -1.05, "spread": "0.20 eV (20%)"}, "vibrations": "calculated", "desorption": {"log10_prefactor_per_second_at_250_C": 17.8, "log10_rate_constant_per_second": {"r²SCAN+rVV10": [7.0, 9.1, 10.5], "rev-vdW-DF2": [8.7, 10.5, 11.6], "optB88-vdW": [6.3, 8.5, 10.0], "spread": [2.4, 2.0, 1.6]}}}, "fastest_reaction_by_r²SCAN+rVV10_at_250_C": {"equation": "Ru(EtCp)₂ → C₁₄H₁₇Ru* + H*, by C–H scission (one of its paths)", "sort": "scission of one of its C–H bonds", "lengths_at_its_top_Å": {"C–H, parting": 1.22}, "bader_charge_of_the_gas's_atoms_at_its_end_e": -0.27, "barrier_eV": {"r²SCAN+rVV10": 1.62, "rev-vdW-DF2": 1.59, "optB88-vdW": 1.7, "spread": "0.11 eV (7%)"}, "top_eV": {"r²SCAN+rVV10": 0.63, "rev-vdW-DF2": 0.74, "optB88-vdW": 0.64, "spread": "0.11 eV (17%)"}, "reaction_energy_eV": {"r²SCAN+rVV10": -1.77, "rev-vdW-DF2": -1.5, "optB88-vdW": -1.59, "spread": "0.27 eV (15%)"}, "vibrations": "calculated", "log10_prefactor_per_second_at_250_C": 12.7}, "log10_rate_of_the_fastest_reaction_per_site_per_second": {"r²SCAN+rVV10": [-8.4, -7.0, -6.1], "rev-vdW-DF2": [-9.6, -8.0, -6.9], "optB88-vdW": [-8.5, -7.1, -6.2], "spread": [1.2, 1.0, 0.8]}, "other_reactions": [{"equation": "Ru(EtCp)₂ → C₁₄H₁₇Ru* + H*, by C–H scission (one of its paths)", "doubts": ["Some of these results are doubtful; see the notes after them."], "r²SCAN+rVV10": {"reaction_energy_eV": -0.23}, "notes_on_the_results": {"doubts": ["At 250 °C its product mostly falls back.", "On its path the molecule comes near its periodic image, so the values include that contact."]}}, {"equation": "Ru(EtCp)₂ → Ru(EtCp)* + EtCp*", "doubts": ["Some of these results are doubtful; see the notes after them."], "r²SCAN+rVV10": {"top_eV": 1.21, "reaction_energy_eV": -0.59}, "notes_on_the_results": {"doubts": ["On its path the molecule comes near its periodic image, so the values include that contact.", "Its reaction energy is that of a lower form of the product, to which no way was calculated."]}}]}, "SiOCH": {"cell": "1.45 nm², 109 atoms before the gas, 1×1 k-points and 540 eV", "whole_molecule": {"held_by": "no bond or hydrogen bond, going by distances", "shortest_distances_Å": {"its C to the face's H": 2.1}, "bader_charge_of_the_bound_molecule_e": 0.03, "binding_energy_eV": {"r²SCAN+rVV10": -0.84, "rev-vdW-DF2": -0.77, "optB88-vdW": -1.1, "HSE06-D3(BJ)": -0.97, "ωB97M-V": -0.9, "spread": "0.33 eV (39%)"}, "vibrations": "calculated", "desorption": {"log10_prefactor_per_second_at_250_C": 17.3, "log10_rate_constant_per_second": {"r²SCAN+rVV10": [8.6, 10.3, 11.4], "rev-vdW-DF2": [9.3, 10.9, 11.9], "optB88-vdW": [5.5, 7.8, 9.3], "HSE06-D3(BJ)": [7.0, 9.0, 10.3], "ωB97M-V": [7.8, 9.6, 10.8], "spread": [3.8, 3.1, 2.6]}}}, "fastest_reaction_by_r²SCAN+rVV10_at_250_C": {"equation": "O–H* + Ru(EtCp)₂ → O–Ru(EtCp)* + EtCpH", "doubts": ["Some of these results are doubtful; see the notes after them."], "sort": "exchange of its EtCp with the face's O–H", "lengths_at_its_top_Å": {"O–H, parting": 1.24, "H–C, forming": 1.35, "Ru–O, forming": 2.17}, "barrier_eV": {"r²SCAN+rVV10": 2.02, "rev-vdW-DF2": 1.98, "optB88-vdW": 1.91, "HSE06-D3(BJ)": 2.21, "ωB97M-V": 2.35, "spread": "0.44 eV (22%)"}, "top_eV": {"r²SCAN+rVV10": 1.18, "rev-vdW-DF2": 1.2, "optB88-vdW": 0.81, "HSE06-D3(BJ)": 1.24, "ωB97M-V": 1.44, "spread": "0.63 eV (53%)"}, "reaction_energy_with_the_by_product_in_the_gas_eV": {"r²SCAN+rVV10": 1.98, "rev-vdW-DF2": 1.89, "optB88-vdW": 1.57, "HSE06-D3(BJ)": 1.96, "ωB97M-V": 2.02, "spread": "0.45 eV (23%)"}, "desorption_barrier_of_the_by_product_eV": {"r²SCAN+rVV10": 1.73, "rev-vdW-DF2": 1.62, "optB88-vdW": 1.71, "HSE06-D3(BJ)": 1.57, "ωB97M-V": 1.57, "spread": "0.16 eV (9%)"}, "vibrations": "calculated", "log10_prefactor_per_second_at_250_C": 12.2, "notes_on_the_results": {"doubts": ["A stretch of its way has no located saddle, and a higher one may lie there."]}}, "log10_rate_of_the_fastest_reaction_per_site_per_second": {"r²SCAN+rVV10": [-18.6, -14.5, -11.5], "rev-vdW-DF2": [-17.8, -13.6, -10.9], "optB88-vdW": [-13.9, -10.6, -8.3], "HSE06-D3(BJ)": [-18.7, -14.3, -11.4], "ωB97M-V": [-19.5, -15.1, -12.5], "spread": [5.6, 4.5, 4.2]}}}, "inhibitor_on_the_clean_surfaces": {"TiC(100)": {"cell": "1.21 nm², 104 atoms before the gas, 3×3 k-points and 510 eV", "whole_molecule": {"held_by": "1 bond between its S and the face's Ti", "shortest_distances_Å": {"its S to the face's Ti": 2.7}, "bader_charge_of_the_bound_molecule_e": -0.02, "binding_energy_eV": {"r²SCAN+rVV10": -1.03, "rev-vdW-DF2": -0.95, "optB88-vdW": -1.07, "spread": "0.12 eV (12%)"}, "vibrations": "calculated", "desorption": {"log10_prefactor_per_second_at_250_C": 17.5, "log10_rate_constant_per_second": {"r²SCAN+rVV10": [6.4, 8.6, 10.0], "rev-vdW-DF2": [7.3, 9.3, 10.6], "optB88-vdW": [5.9, 8.1, 9.6], "spread": [1.4, 1.2, 1.0]}}}, "fastest_reaction_by_r²SCAN+rVV10_at_250_C": {"equation": "BuSH → SBu* + H*, by S–H scission", "doubts": ["Some of these results are doubtful; see the notes after them."], "sort": "scission of its S–H bond", "lengths_at_its_top_Å": {"S–H, parting": 1.59}, "bader_charge_of_the_gas's_atoms_at_its_end_e": -0.16, "barrier_eV": {"r²SCAN+rVV10": 0.32, "rev-vdW-DF2": 0.33, "optB88-vdW": 0.37, "spread": "0.05 eV (16%)"}, "top_eV": {"r²SCAN+rVV10": -0.71, "rev-vdW-DF2": -0.62, "optB88-vdW": -0.7, "spread": "0.09 eV (13%)"}, "reaction_energy_eV": {"r²SCAN+rVV10": -1.76, "rev-vdW-DF2": -1.55, "optB88-vdW": -1.56, "spread": "0.21 eV (12%)"}, "vibrations": "calculated", "log10_prefactor_per_second_at_250_C": 12.6, "notes_on_the_results": {"doubts": ["By r²SCAN+rVV10 at 250 °C its product mostly falls back, so its rate rests on the assumed further step, and would be higher if that is quicker.", "Its reaction energy is that of a lower form of the product, to which no way was calculated."]}}, "log10_rate_of_the_fastest_reaction_per_site_per_second": {"r²SCAN+rVV10": [5.4, 3.3, 0.7], "rev-vdW-DF2": [4.7, 1.4, -0.9], "optB88-vdW": [4.6, 1.4, -0.9], "spread": [0.8, 1.9, 1.6]}, "other_reactions": [{"equation": "BuSH → C₄H₉S* + H*, by C–H scission", "r²SCAN+rVV10": {"reaction_energy_eV": 0.04}, "notes_on_the_results": {"doubts": ["At 250 °C its product mostly falls back."]}}]}, "SiOCH": {"cell": "1.45 nm², 109 atoms before the gas, 1×1 k-points and 540 eV", "whole_molecule": {"held_by": "1 hydrogen bond between its S and the face's H and 1 hydrogen bond between its H and the face's O", "shortest_distances_Å": {"its S to the face's H": 2.22, "its H to the face's O": 2.27}, "bader_charge_of_the_bound_molecule_e": 0.06, "binding_energy_eV": {"r²SCAN+rVV10": -0.76, "rev-vdW-DF2": -0.75, "optB88-vdW": -0.96, "HSE06-D3(BJ)": -0.87, "ωB97M-V": -0.77, "spread": "0.21 eV (28%)"}, "vibrations": "calculated", "desorption": {"log10_prefactor_per_second_at_250_C": 16.9, "log10_rate_constant_per_second": {"r²SCAN+rVV10": [9.3, 10.8, 11.7], "rev-vdW-DF2": [9.4, 10.8, 11.8], "optB88-vdW": [6.8, 8.8, 10.1], "HSE06-D3(BJ)": [7.9, 9.6, 10.8], "ωB97M-V": [9.1, 10.6, 11.6], "spread": [2.6, 2.0, 1.7]}}}, "fastest_reaction_by_r²SCAN+rVV10_at_250_C": {"equation": "OH* + BuSH → SBu* + H₂O", "sort": "condensation of its S–H with the face's O–H group", "lengths_at_its_top_Å": {"S–H, parting": 1.76, "Si–O, parting": 1.8, "H–O, forming": 1.11, "Si–S, forming": 2.4}, "barrier_eV": {"r²SCAN+rVV10": 1.68, "rev-vdW-DF2": 1.66, "optB88-vdW": 1.78, "HSE06-D3(BJ)": 1.77, "ωB97M-V": 1.82, "spread": "0.16 eV (10%)"}, "top_eV": {"r²SCAN+rVV10": 0.92, "rev-vdW-DF2": 0.91, "optB88-vdW": 0.81, "HSE06-D3(BJ)": 0.89, "ωB97M-V": 1.05, "spread": "0.24 eV (26%)"}, "reaction_energy_with_the_by_product_in_the_gas_eV": {"r²SCAN+rVV10": 0.29, "rev-vdW-DF2": 0.25, "optB88-vdW": 0.14, "HSE06-D3(BJ)": 0.13, "ωB97M-V": 0.24, "spread": "0.16 eV (55%)"}, "desorption_barrier_of_the_by_product_eV": {"r²SCAN+rVV10": 0.32, "rev-vdW-DF2": 0.26, "optB88-vdW": 0.31, "HSE06-D3(BJ)": 0.26, "ωB97M-V": 0.28, "spread": "0.06 eV (19%)"}, "vibrations": "calculated and estimated", "log10_prefactor_per_second_at_250_C": 11.5}, "log10_rate_of_the_fastest_reaction_per_site_per_second": {"r²SCAN+rVV10": [-9.9, -9.6, -8.1], "rev-vdW-DF2": [-11.6, -9.5, -8.0], "optB88-vdW": [-9.2, -8.5, -7.2], "HSE06-D3(BJ)": [-8.3, -9.2, -7.8], "ωB97M-V": [-10.4, -10.2, -9.1], "spread": [3.3, 1.7, 1.9]}, "other_reactions": [{"equation": "BuSH → SBu* + H*, by S–H scission, opening one of the face's Si–O bonds", "r²SCAN+rVV10": {"reaction_energy_eV": -0.4}, "notes_on_the_results": {"doubts": ["At 250 °C its product mostly falls back."]}}]}}, "inhibitor_layers": {"TiC(100)": {"form": "a layer of C₄H₉S and H from BuSH, held by S–C bonds (BuSH → C₄H₉S* + H*)", "molecules_in_the_cell": 3, "molecules_per_nm2": 2.5, "height_Å": 5.2, "bonds_to_the_face": {"S–Ti": {"for_each_molecule": 2.0, "mean_Å": 2.55}, "S–C": {"for_each_molecule": 1.0, "mean_Å": 1.8}}, "share_of_the_face_hidden_from_above": 0.79, "widest_opening_from_above_Å": 2.4, "widest_opening_with_one_missing_Å": 4.6, "energy_of_adding_the_first_eV": {"r²SCAN+rVV10": -1.64, "rev-vdW-DF2": -1.45, "optB88-vdW": -1.45, "spread": "0.19 eV (12%)"}, "loss_by_heat": {"doubts": ["Some of these results are doubtful; see the notes after them."], "top_eV": {"r²SCAN+rVV10": 0.72, "rev-vdW-DF2": 0.7, "optB88-vdW": 0.65, "spread": "0.07 eV (10%)"}, "vibrations": "estimated", "log10_rate_of_crossing_its_top_per_molecule_per_second": {"r²SCAN+rVV10": [7.2, 8.6, 9.6], "rev-vdW-DF2": [7.4, 8.8, 9.7], "optB88-vdW": [8.2, 9.4, 10.2], "spread": [1.0, 0.8, 0.6]}, "notes_on_the_results": {"doubts": ["By r²SCAN+rVV10 at 250 °C its product mostly falls back, so its rate of crossing is an upper limit on its decomposing by this path.", "In C₄H₉S* → C₄H₉* + S* nothing was followed to the gas. Its products lie where the path ended, which may be far above their lowest places. So the molecule may decompose nearly as fast as it crosses that top.", "The layer is crowded, in that its weakest molecule gains 0.4 eV less than a lone one in r²SCAN+rVV10. Any one molecule's loss can relieve that, so a fast loss may only thin the layer."]}}}, "SiOCH": {"no_layer": "No layer was built, since by r²SCAN+rVV10 the whole molecule leaves within a second even at 100 °C, and no reaction that was found would leave a lasting product within an hour at 1 kPa and up to 400 °C."}}, "precursor_on_a_full_layer": {"TiC(100)": {"note": "These take the layer as given, though r²SCAN+rVV10 doesn't show it to stay at 150 or 250 or 350 °C.", "cell": "1.21 nm², with 149 atoms in the slab and its layer, 2×2 k-points and a cutoff of 510 eV", "not_searched": ["The clean face's reaction Ru(EtCp)₂ → Ru(EtCp)* + EtCp* wasn't searched here."], "whole_molecule": {"held_by": "no bond or hydrogen bond, going by distances", "shortest_distances_Å": {"its H to the face's Ti": 2.92}, "height_of_its_Ru_above_the_undisturbed_layer's_highest_heavy_atom_Å": 0.1, "bader_charge_of_the_bound_molecule_e": -0.05, "binding_energy_eV": {"r²SCAN+rVV10": -1.03, "rev-vdW-DF2": -0.93, "optB88-vdW": -1.29, "spread": "0.36 eV (35%)"}, "vibrations": "estimated", "desorption": {"log10_prefactor_per_second_at_250_C": 18.2, "log10_rate_constant_per_second": {"r²SCAN+rVV10": [7.3, 9.4, 10.8], "rev-vdW-DF2": [8.5, 10.4, 11.6], "optB88-vdW": [4.2, 6.9, 8.7], "spread": [4.3, 3.5, 2.9]}}}, "fastest_reaction_by_r²SCAN+rVV10_at_250_C": {"equation": "Ru(EtCp)₂ → C₁₄H₁₇Ru* + H*, by C–H scission", "doubts": ["Some of these results are doubtful; see the notes after them."], "sort": "scission of one of its C–H bonds", "lengths_at_its_top_Å": {"C–H, parting": 1.28}, "barrier_eV": {"r²SCAN+rVV10": 2.59, "rev-vdW-DF2": 2.38, "optB88-vdW": 2.5, "spread": "0.21 eV (8%)"}, "top_eV": {"r²SCAN+rVV10": 1.56, "rev-vdW-DF2": 1.45, "optB88-vdW": 1.22, "spread": "0.34 eV (22%)"}, "reaction_energy_eV": {"r²SCAN+rVV10": 0.84, "rev-vdW-DF2": 0.74, "optB88-vdW": 0.46, "spread": "0.38 eV (45%)"}, "vibrations": "estimated", "log10_prefactor_per_second_at_250_C": 12.4, "notes_on_the_results": {"doubts": ["By r²SCAN+rVV10 at 250 °C its product mostly falls back, so its rate rests on the assumed further step, and would be higher if that is quicker.", "Its saddle wasn't followed down to the reactants and the products."]}}, "log10_rate_of_the_fastest_reaction_per_site_per_second": {"r²SCAN+rVV10": [-24.1, -22.3, -21.0], "rev-vdW-DF2": [-22.9, -21.4, -20.3], "optB88-vdW": [-19.8, -18.6, -18.0], "spread": [4.3, 3.7, 3.0]}}}, "precursor_on_a_layer_with_one_molecule_missing": {"TiC(100)": {"note": "These take the layer as given, though r²SCAN+rVV10 doesn't show it to stay at 150 or 250 or 350 °C.", "cell": "1.21 nm², with 134 atoms in the slab and its layer, 2×2 k-points and a cutoff of 510 eV", "not_searched": ["The clean face's reaction Ru(EtCp)₂ → Ru(EtCp)* + EtCp* wasn't searched here."], "whole_molecule": {"held_by": "no bond or hydrogen bond, going by distances", "shortest_distances_Å": {"its C to the face's Ti": 3.14}, "height_of_its_Ru_above_the_undisturbed_layer's_highest_heavy_atom_Å": 0.9, "bader_charge_of_the_bound_molecule_e": -0.06, "binding_energy_eV": {"r²SCAN+rVV10": -1.23, "rev-vdW-DF2": -1.08, "optB88-vdW": -1.4, "spread": "0.32 eV (26%)"}, "vibrations": "estimated", "desorption": {"log10_prefactor_per_second_at_250_C": 18.2, "log10_rate_constant_per_second": {"r²SCAN+rVV10": [5.0, 7.5, 9.2], "rev-vdW-DF2": [6.7, 8.9, 10.4], "optB88-vdW": [2.9, 5.8, 7.8], "spread": [3.8, 3.1, 2.6]}}}, "fastest_reaction_by_r²SCAN+rVV10_at_250_C": {"equation": "Ru(EtCp)₂ → C₁₄H₁₇Ru* + H*, by C–H scission", "doubts": ["Some of these results are doubtful; see the notes after them."], "sort": "scission of one of its C–H bonds", "lengths_at_its_top_Å": {"C–H, parting": 1.37}, "barrier_eV": {"r²SCAN+rVV10": 2.23, "rev-vdW-DF2": 2.09, "optB88-vdW": 2.18, "spread": "0.14 eV (6%)"}, "top_eV": {"r²SCAN+rVV10": 1.01, "rev-vdW-DF2": 1.01, "optB88-vdW": 0.78, "spread": "0.23 eV (23%)"}, "reaction_energy_eV": {"r²SCAN+rVV10": 0.02, "rev-vdW-DF2": 0.06, "optB88-vdW": -0.23, "spread": "0.29 eV"}, "vibrations": "estimated", "log10_prefactor_per_second_at_250_C": 12.6, "notes_on_the_results": {"doubts": ["By r²SCAN+rVV10 at 250 °C its product mostly falls back, so its rate rests on the assumed further step, and would be higher if that is quicker.", "Its saddle wasn't followed down to the reactants and the products."]}}, "log10_rate_of_the_fastest_reaction_per_site_per_second": {"r²SCAN+rVV10": [-14.6, -14.6, -13.1], "rev-vdW-DF2": [-15.0, -15.0, -12.5], "optB88-vdW": [-12.9, -12.2, -11.2], "spread": [2.1, 2.8, 1.9]}, "other_reactions": [{"equation": "[C₄H₉S]* + Ru(EtCp)₂ → EtCp* + [C₄H₉S]Ru(EtCp), where the inhibitor's group is in square brackets", "r²SCAN+rVV10": {"reaction_energy_with_the_by_product_in_the_gas_eV": 2.18}, "notes_on_the_results": {"doubts": ["It rises to its products, with no saddle.", "In the learned potential its products didn't keep the equation's bonds while they lay together on the surface, so only their energy apart is given."]}}]}}, "comparison": {"about": "These are calculated steps on ideal slabs, and no forecast of whether or where a film grows, even where the methods agree. A rule that we built on such steps called 22 of 50 published cases of selective deposition rightly (44%), where always saying “no selectivity” gets 25. What follows comes from the same states as the rates above. The precursor's uptake is how often an empty site gains it for at least a second. Where the bound molecule stays that long, every collision is assumed to count, less any that a calculated saddle before that state turns back. Otherwise it's the collisions times the chance of its likeliest reaction that leaves its central atom there. It has a range where a product can fall back or carry that atom off, or where the whole molecule, if it ignored its neighbours, would fill most sites but leaves within a second, as the further step that uses that state up takes a second or no time. Where r²SCAN+rVV10 has a by-product leave within that second, its calculated exit is the further step, and gives no range. By our own criterion the inhibitor stays where a lone molecule takes the layer's form within 100 s at 100 Pa, and then can't return to the gas within a second. A form that loses an H to a metal, or an acidic one to a bare metallic nitride's N or a metal's adsorbed O (whose hop to the metal is assumed), stays instead unless it's over 0.2 eV uphill in free energy, with that H adsorbed or gone as H₂ at 0.1 Pa, and always where we lack the H's energy. The layer is then taken to be complete, unless heat removes one of its molecules, or takes one over the top of a scission on a metal (other than a β hydrogen's), within a second, which may only thin it, and the precursor then has no rate. Nor has it where a form that wouldn't last crosses such a top, or loses one of two fragments other than H, sooner than it returns to the gas. Otherwise, where no form stays the surface is taken to be clean, though a few molecules may still break there, and where only another form does, whose layer wasn't calculated, the precursor has no rate. A layer is full by our own cut-off on what a further molecule gains, and a missing molecule's site is as it was before the inhibitor came. Further bonds, cross-links and reactions of a molecule's leftover ligands are left out, and only a few sorts of loss were searched. A form that has given off a by-product is assumed not to return, though on a hydroxylated oxide it might, by taking a neighbouring OH's proton.", "the_inhibitor's_fate": {"TiC(100)": {"r²SCAN+rVV10": ["thins or decomposes", "thins or decomposes", "thins or decomposes"], "rev-vdW-DF2": ["thins or decomposes", "thins or decomposes", "thins or decomposes"], "optB88-vdW": ["thins or decomposes", "thins or decomposes", "thins or decomposes"]}, "SiOCH": {"r²SCAN+rVV10": ["reacts too slowly to stay", "reacts too slowly to stay", "reacts too slowly to stay"], "rev-vdW-DF2": ["reacts too slowly to stay", "reacts too slowly to stay", "reacts too slowly to stay"], "optB88-vdW": ["reacts too slowly to stay", "reacts too slowly to stay", "reacts too slowly to stay"], "HSE06-D3(BJ)": ["reacts too slowly to stay", "reacts too slowly to stay", "reacts too slowly to stay"], "ωB97M-V": ["reacts too slowly to stay", "reacts too slowly to stay", "reacts too slowly to stay"]}}, "log10_of_the_precursor's_uptake_on_TiC(100)_over_that_on_SiOCH": {"without the inhibitor": {"r²SCAN+rVV10": ["6.3 to 18.0", "7.5 to 13.7", "5.4 to 10.7"], "rev-vdW-DF2": ["5.3 to 15.4", "5.6 to 11.4", "4.0 to 8.9"], "optB88-vdW": ["1.7 to 13.6", "3.5 to 10.1", "2.1 to 7.6"], "spread": [4.6, 4.0, 3.3]}}, "at_250_C": {"without the inhibitor": "By r²SCAN+rVV10, on TiC(100) the precursor is taken up by reacting (Ru(EtCp)₂ → C₁₄H₁₇Ru* + H*, by C–H scission (one of its paths)), at about 10^-7 s⁻¹, or at about 10^-1 s⁻¹ if the product of another path (Ru(EtCp)₂ → C₁₄H₁₇Ru* + H*, by C–H scission (one of its paths)), which can fall back, is used up at once. On SiOCH the precursor is taken up by reacting (O–H* + Ru(EtCp)₂ → O–Ru(EtCp)* + EtCpH), at under 10^-10 s⁻¹. On SiOCH part of that reaction's way has no calculated top, so the rate may be too high. Its calculated uptake is at least tenfold faster on TiC(100) by all 3 methods."}}, "run_times": {"about": "Measured hours of all the calculations that this pair draws on, most of which other records share. A card is a GPU.", "programs": ["dft", "dft", "PET-MAD-S 1.6.0", "simple-dftd3 1.7"], "r²SCAN+rVV10": {"core_hours": 1667.96, "card_hours": 0.04}, "rev-vdW-DF2": {"core_hours": 150.36}, "optB88-vdW": {"core_hours": 124.38}, "HSE06-D3(BJ)": {"core_hours": 0.17, "card_hours": 0.06}, "ωB97M-V": {"core_hours": 0.43, "card_hours": 0.14}, "searches, and other runs": {"core_hours": 471.38, "card_hours": 0.2}}}